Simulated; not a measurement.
{"formula": "PtTe2", "space_group": "R-3m", "property": "relaxed structure and formation energy", "method": {"name": "r²SCAN+rVV10", "program": "our DFT code", "known_error": "On layered crystals in our tests, it missed measured formation enthalpies by 0.08 eV per atom and volumes by 1.9% on average. Its competing phases and elements may have used any of our builds. Put on one zero, their energies agreed within 0.13 meV per atom in nine of ten, but about one magnetic run in fifty ended in another state."}, "notes": ["The values with spin–orbit coupling rest on a further run, with no atom moved. All the others leave it out. In our tests on six compounds, our DFT code and VASP differed by 0.01 eV per atom on average in the coupling's effect on the formation energy.", "The hull is built from a list of measured and predicted phases of these elements, in the same method. Most of those were relaxed by a learned potential and then loosely by DFT, which in a few left the potential's cell as it was.", "In our tests the cohesive energies of 22 transition metals missed by 0.4 eV per atom on average, and a compound carries its elements' errors in proportion.", "The states at the Fermi level are averaged over about 0.1 eV.", "The formation energy is relative to fcc Pt and trigonal Te."], "structure": {"cell": {"a": 3.968, "c": 17.907}, "sites": [["Pt", "3a", 0, 0, 0], ["Te", "6c", 0, 0, 0.2549]], "relaxed_in": "r²SCAN+rVV10", "before_relaxation": {"source": "a calculated one from the Alexandria database", "space_group": "C2/m", "cell": {"a": 6.974, "b": 4.035, "c": 6.622, "beta": 111.62}, "sites": [["Pt", "2a", 0, 0, 0], ["Te", "4i", 0.2542, 0, 0.7742]]}}, "values": {"formation_energy_eV_per_atom": -0.401, "energy_above_hull_meV_per_atom": 26, "cohesive_energy_eV_per_atom": 4.11, "band_gap_eV": 0.0, "states_at_fermi_level_per_eV_per_atom": 0.24, "unenhanced_sommerfeld_coefficient_mJ_per_K2_per_mol_of_atoms": 0.57, "density_g_per_cm3": 9.19, "volume_Å3_per_atom": 27.13, "magnetic_order": "none", "formation_energy_with_spin_orbit_eV_per_atom": -0.378, "band_gap_with_spin_orbit_eV": 0.0, "states_at_fermi_level_with_spin_orbit_per_eV_per_atom": 0.28, "dimensions_of_bonding": 2, "is_polar": false, "nearest_neighbours_Å": {"Pt–Te": 2.69}, "neighbours": {"Pt": "6 Te at 2.69 Å [PtTe₆ octahedron, angles 85 to 95°]", "Te": "3 Pt at 2.69 Å"}, "shortest_distances_of_other_pairs_Å": {"Pt–Pt": 3.97}, "lowest_mixture_of_other_formulas": [{"formula": "Pt2Te3", "space_group": "R-3m", "share_of_atoms": 0.714, "formation_energy_eV_per_atom": -0.415, "structure_is_from": "the Materials Project"}, {"formula": "PtTe5", "space_group": "P2/m", "share_of_atoms": 0.286, "formation_energy_eV_per_atom": -0.175, "structure_is_from": "Alexandria"}], "energy_above_that_mixture_meV_per_atom": -54}, "measured": ["Measured on PtTe2 (layered 1T, P-3m1): band gap 0.5 eV (monolayer, scanning tunneling spectroscopy).", "Measured on PtTe2 (1T monolayer, P-3m1): band gap 0.51 eV (monolayer, film, scanning tunneling spectroscopy).", "Measured on PtTe2 (CdI2 type, P-3m1): density 9.8 g/cm³ (single crystal, slightly Pt-deficient, trace S, hydrostatic weighing).", "Measured on PtTe2 (moncheite, P-3m1): density 10.16 g/cm³.", "Measured on PtTe2 (P-3m1): formation enthalpy -14 kcal/mol, or -0.202 eV/atom (298 K).", "Measured on PtTe2 (P-3m1): formation enthalpy -14 kcal/mol (298 K).", "Measured on Te2Pt (P-3m1): volume 24.43 Å³/atom (diffraction)."], "notes_on_the_results": {"notes": ["DFT reaches this structure both by itself and after a learned potential has taken the relaxation's first steps. No distortion of lower symmetry was looked for, except any that an order of spins or orbitals brings, so the crystal may be unstable against one.", "The crystal's relaxation began in space group C2/m with 3 atoms in the primitive cell, and ended within 0.03 Å of the higher symmetry of space group R-3m.", "Through its 6 Te, Pt shares edges with 6 Pt.", "The strongest bonds, judged by their lengths, form layers, and the shortest contact between those is Te–Te at 3.90 Å.", "The crystal lies 26 meV per atom above another structure of this formula, a measured one (COD 1537197) in space group P-3m1. That structure has a formation energy of −0.427 eV per atom and 24.9 Å³ per atom, and is listed with 3 atoms in its primitive cell. On its own mesh of k-points, that structure's gap is zero in r²SCAN+rVV10.", "No lower state came from starting with parallel spins.", "Its electrons could fill whole bands, but these overlap the next by at least 0.89 eV."]}, "run_times": {"relaxation_and_ground_state": ["The learned potential PET-MAD, first guess at the structure, which DFT may not use (3 atoms): 13 s on 4 vCPUs (AMD EPYC).", "Our DFT code, r²SCAN+rVV10 single point, 5 runs (3 atoms): from 8 s (405 k-points, light settings) to 12 s (405 k-points, spin-polarised, light settings) on 4 vCPUs (AMD EPYC), summing to 54 s.", "Our DFT code, r²SCAN+rVV10 relaxation, 3 runs (3 atoms): from 9 s (192 k-points, 6 steps) to 20 s (405 k-points, 8 steps) on 4 vCPUs (AMD EPYC), summing to 41 s.", "Our DFT code, r²SCAN+rVV10 relaxation (3 atoms, 2,601 k-points, 6 steps): 25 s on 16 vCPUs (AMD EPYC).", "Our DFT code, r²SCAN+rVV10 single point with band energies (3 atoms, 540 k-points, bands at 727 k-points): 10 s on 16 vCPUs (AMD EPYC).", "Our DFT code, r²SCAN+rVV10 single point with density of states (3 atoms, 1,728 k-points): 21 s on 16 vCPUs (AMD EPYC).", "Our DFT code, r²SCAN+rVV10+SOC single point with density of states (3 atoms, 1,728 k-points): 39 s on 16 vCPUs (AMD EPYC).", "Together these used 33 vCPU-minutes."]}}